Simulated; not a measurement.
{"formula": "RbMn3O8", "space_group": "C2/m", "property": "electric field gradients and quadrupole couplings", "method": {"name": "r²SCAN+U (U = 1.7 eV on Mn)", "program": "dft", "known_error": "In our tests on 74 crystals, none a known magnet or with a U, 83 quadrupole couplings lay typically 10% from the measured ones, but small ones can be far off, and in four salts with nearly degenerate d orbitals Fe's Mössbauer splittings were mostly 1.6 to 3 times too large."}, "notes": ["The gradients are for atoms at rest. Vzz is the tensor's principal value of largest size. A coupling is the size of eQVzz/h, for the isotope's tabulated quadrupole moment Q (Stone, IAEA, INDC(NDS)-0833, 2021). A site's number counts its element's sites in the structure's order.", "The remaining notes are on the crystal's structure and ground state.", "In our tests on oxides, the gap in r²SCAN with a U missed measured ones by 0.5 eV on average, and was about as often too wide as too narrow.", "r²SCAN+U can choose the wrong magnetic order, or give one to a crystal that really has none."], "caution": "The crystal's structure or ground state is in some doubt; see the notes after the results.", "structure": {"cell": {"a": 8.045, "b": 5.423, "c": 8.048, "beta": 99.07}, "sites": [["Rb", "2a", 0, 0, 0], ["Mn", "2c", 0, 0, 0.5], ["Mn", "4i", 0.3921, 0, 0.6912], ["O", "4i", 0.2355, 0, 0.5257], ["O", "4i", 0.3244, 0, 0.8675], ["O", "8j", -0.0078, 0.2458, 0.3267]], "relaxed_in": "r²SCAN+U (U = 1.7 eV on Mn)", "starting_structure": "a guess, made by putting other elements into another crystal's structure, and relaxing or resizing it with learned potentials"}, "values": {"sites": {"Rb": {"Vzz_1e21_V_per_m2": -5.57, "asymmetry": 0.45, "isotope": "87Rb", "quadrupole_coupling_size_MHz": 18.0, "highest_NQR_line_MHz": 9.29}, "Mn1": {"Vzz_1e21_V_per_m2": -1.29, "asymmetry": 0.36, "Vzz_axis": "towards a neighbouring O", "isotope": "55Mn", "quadrupole_coupling_size_MHz": 10.3, "highest_NQR_line_MHz": 3.02}, "Mn2": {"Vzz_1e21_V_per_m2": 3.27, "asymmetry": 0.25, "isotope": "55Mn", "quadrupole_coupling_size_MHz": 26.1, "highest_NQR_line_MHz": 7.73}, "O1": {"Vzz_1e21_V_per_m2": 8.39, "asymmetry": 0.66, "isotope": "17O", "quadrupole_coupling_size_MHz": 5.19, "highest_NQR_line_MHz": 1.45}, "O2": {"Vzz_1e21_V_per_m2": 5.24, "asymmetry": 0.03, "isotope": "17O", "quadrupole_coupling_size_MHz": 3.24, "highest_NQR_line_MHz": 0.973}, "O3": {"Vzz_1e21_V_per_m2": 7.68, "asymmetry": 0.69, "isotope": "17O", "quadrupole_coupling_size_MHz": 4.76, "highest_NQR_line_MHz": 1.33}}}, "ground_state": {"method": "r²SCAN+U", "program": "dft", "energy_above_hull_meV_per_atom": 218, "magnetic_order": "antiferromagnetic", "kind_of_order_is_decided_in_this_method": false}, "notes_on_the_results": {"notes": ["By Löwdin's projections, Mn1's d orbitals hold 4.94 electrons, and dxy + dx²−y² − (dxz + dyz)/2 − dz² is +0.02, with z along the axis of Vzz; Mn2's d orbitals hold 5.10 electrons, and dxy + dx²−y² − (dxz + dyz)/2 − dz² is +0.13, with z along the axis of Vzz. These counts move charge from anions to cations, so they compare only between sites with like neighbours, and to about 0.03 electron. A positive imbalance makes Vzz more positive, but uneven p orbitals, which aren't counted, often outweigh it.", "The gradients are those of the magnetic state, whose order, uneven filling of the orbitals or slight distortion can give a site a gradient or an asymmetry that the structure's symmetry forbids. Where it makes a site's atoms differ, the largest is given. Vzz runs from +1.31 to +3.27 at Mn2, from +6.20 to +8.39 at O1 and from +5.00 to +5.24 at O2. An NQR line leaves out the hyperfine field of that order, which would split it.", "The remaining notes are on the crystal's structure and ground state.", "The magnetic order is undecided, since the lowest states are too close to rank with confidence.", "In its magnetic order, a distortion shifts atoms by up to 0.04 Å, which is averaged out in the structure that is given.", "The electrons with a U may settle in several states, and this is the lowest that a search found in this cell."]}, "run_times": {"this_property": ["r²SCAN+U single point with electric field gradients, 2 runs (48 atoms, spin-polarised): 2.9 min (108 k-points) and 8.9 min (144 k-points) on 16 vCPUs (Intel Xeon).", "r²SCAN+U single point (48 atoms, 144 k-points, spin-polarised): 2.9 min on 16 vCPUs (AMD EPYC).", "Together these used 3.9 vCPU-hours."]}}